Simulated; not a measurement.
{"formula": "Zn3SeS2", "space_group": "Cc", "property": "lattice thermal conductivity", "of": {"temperature_K": 600}, "method": {"name": "the phonons' Boltzmann equation with three-phonon, four-phonon and isotope scattering, and wave-like tunnelling between branches, on forces from r²SCAN", "program": "The DFT code, phono3py 4.13 and FourPhonon 1.3, with our own scripts for the force constants", "known_error": "In our test of r²SCAN near 300 K on 44 crystals that are bonded in three dimensions, it lay typically 13% above single crystals' measured values and 50% above polycrystals', and one in ten was off by a factor of 2."}, "notes": ["Se and S are ordered here on sites with like surroundings, over which a real sample may mix them at random. The conductivity is the ordered model's. Scattering by disorder is left out, so the disordered alloy's may be several times lower, above all where it mixes unlike masses.", "The conductivity is a mean over directions, for the perfect lattice as it is at 0 K, whether or not that survives to this temperature.", "The force constants were fitted to the forces in 142 randomly displaced supercells, with Born charges found by perturbation theory with r²SCAN.", "The strongest bonds set the cubic forces' share, which says little of a loosely held atom.", "The carriers' medians are weighted by the heat that each mode carries, and that of the free path needn't be the product of the other two. These medians follow whichever modes still carry the heat, so more scattering can raise them.", "Branches are counted from the lowest at each wavevector.", "The phonons' mesh has 810 wavevectors, and a listed mode's share of the heat is that of all its equivalent wavevectors together. The modes nearest Γ also stand for the longer waves that the mesh misses, so their shares, and those of the lowest frequencies, depend on the mesh. The four-phonon rates are sampled at random, so the lifetime and share of a mode that is scattered mostly that way can be far off.", "Tunnelling between branches is in the conductivity, and is left out of the shares of the heat and of the medians.", "The grains' walls are taken to scatter every phonon. The values by axis within one grain have the bulk crystal's tunnelling.", "This cell is nearly made up of copies of a smaller one, whose branches it folds together, so tunnelling's share isn't settled. In our test, on structures that a learned potential relaxed and with its forces, practically pure MgO, Si and AlN in cells of 16 to 64 atoms got 11 to 25% less conductivity than in their own cells, and up to 22% of it counted as tunnelling, against under 1%.", "An element's sites are numbered in the order in which the structure lists them.", "Wavevectors q are in the reciprocal axes of the conventional cell.", "The remaining notes are on the crystal's structure and ground state.", "The gap in r²SCAN is typically 20 to 30% too narrow, by our tests."], "values": {"conductivity_W_per_m_K": 7.8, "conductivity_by_axis_W_per_m_K": {"a": 8.2, "b": 7.2, "c": 8.2}, "principal_conductivities_W_per_m_K": [7.2, 7.8, 8.4], "isotopically_pure_conductivity_W_per_m_K": 7.9, "conductivity_in_100_nm_grains_W_per_m_K": 3.9, "conductivity_by_axis_within_one_100_nm_grain_W_per_m_K": {"a": 4.1, "b": 3.7, "c": 4.1}, "frequency_below_which_heat_is_carried_in_100_nm_grains_cm-1": {"50%": 56, "90%": 122}, "percent_of_heat_by_the_lowest_three_branches_in_100_nm_grains": 73, "lattice_thermal_diffusivity_mm2_per_s": 4.0, "isochoric_heat_capacity_MJ_per_m3_K": 1.97, "heat_carriers": {"median_free_path_nm": 92, "median_speed_km_per_s": 2.6, "median_lifetime_ps": 32, "percent_of_heat_capacity_that_carries_half_the_heat": 0.62}, "frequency_below_which_heat_is_carried_cm-1": {"50%": 43, "90%": 81}, "percent_of_heat_by_frequency_cm-1": {"0 to 20": 11, "20 to 40": 31, "40 to 60": 34, "60 to 80": 14, "80 to 100": 3, "100 to 120": 2, "120 to 140": 2, "over 140": 3}, "percent_of_heat_by_branch": {"1": 35, "2": 27, "3": 25, "4": 2, "5": 1, "6": 1, "7 to 36": 10}, "modes_that_carry_the_most_heat": [{"branch": 3, "at": "q = (0, 1/5, 1/9)", "equivalent_wavevectors": 4, "frequency_cm-1": 40, "speed_km_per_s": 4.9, "lifetime_ps": 71, "percent_of_heat": 2.9}, {"branch": 3, "at": "q = (0, 1/5, 0)", "equivalent_wavevectors": 2, "frequency_cm-1": 30, "speed_km_per_s": 5.1, "lifetime_ps": 110, "percent_of_heat": 2.9}, {"branch": 3, "at": "q = (1/9, 1/5, 0)", "equivalent_wavevectors": 4, "frequency_cm-1": 41, "speed_km_per_s": 5.0, "lifetime_ps": 60, "percent_of_heat": 2.6}, {"branch": 1, "at": "q = (1/9, 1/5, 0)", "equivalent_wavevectors": 4, "frequency_cm-1": 20, "speed_km_per_s": 3.0, "lifetime_ps": 140, "percent_of_heat": 2.0}, {"branch": 3, "at": "q = (1/9, 0, −1/9)", "equivalent_wavevectors": 2, "frequency_cm-1": 32, "speed_km_per_s": 4.7, "lifetime_ps": 86, "percent_of_heat": 1.9}, {"branch": 1, "at": "q = (0, 1/5, 1/9)", "equivalent_wavevectors": 4, "frequency_cm-1": 20, "speed_km_per_s": 3.0, "lifetime_ps": 120, "percent_of_heat": 1.9}, {"branch": 2, "at": "q = (1/9, 0, −1/9)", "equivalent_wavevectors": 2, "frequency_cm-1": 20, "speed_km_per_s": 2.9, "lifetime_ps": 190, "percent_of_heat": 1.6}, {"branch": 1, "at": "q = (1/9, 0, 0)", "equivalent_wavevectors": 2, "frequency_cm-1": 14, "speed_km_per_s": 2.5, "lifetime_ps": 260, "percent_of_heat": 1.6}], "heat_capacity_weighted_anharmonic_linewidth_percent_of_frequency": 3.6, "cubic_forces_at_classical_thermal_displacements_percent_of_harmonic": 29, "four_phonon_percent_of_heat_carrying_phonons_scattering": 24, "tunnelling_percent_of_conductivity": null}, "structure": {"cell": {"a": 6.712, "b": 11.63, "c": 6.71, "beta": 109.46}, "sites": [["Zn", "4a", 0, 0.0828, 0], ["Zn", "4a", 0.0152, 0.2437, 0.5009], ["Zn", "4a", 0.0183, 0.4102, 0.0132], ["Se", "4a", 0.386, 0.0848, 0.1288], ["S", "4a", 0.3857, 0.2524, 0.6301], ["S", "4a", 0.3865, 0.417, 0.1297]], "relaxed_in": "r²SCAN", "starting_structure": "a calculated one from the Alexandria database"}, "ground_state": {"method": "r²SCAN", "program": "dft", "energy_above_hull_meV_per_atom": 6, "magnetic_order": "none"}, "notes_on_the_results": {"notes": ["The direction of the lowest principal value lies along b.", "The conductivity would be 36% higher without four-phonon scattering, and unchanged in the relaxation-time approximation.", "Our own correction for the longest sound waves, which phono3py's mesh samples poorly, gives 14% of the conductivity.", "Tunnelling isn't calculated again for the mean values without four-phonon scattering, with one isotope of each element and in grains, but is held at 0.26 W/(m K).", "By the fitted force constants, the lowest optical mode at Γ is 65 cm⁻¹, moving the atoms mostly along a, with 63% of its kinetic energy on Zn (27% on Zn1 and 19% on Zn2), 25% on Se and 12% on S; and the lowest mode of the waves that double the cell, at q = (0, 0, 1/2), is 51 cm⁻¹, with 62% of its kinetic energy on Zn (21% on Zn1 and 21% on Zn2), 23% on Se and 15% on S.", "A separate calculation of its harmonic spectrum, by frozen waves, found no imaginary mode at its own wavevectors."]}, "run_times": {"this_property": ["Drawing of randomly displaced supercells: 2 s on 4 vCPUs (AMD EPYC).", "r²SCAN single point, 144 runs: from 13 s (36 atoms, 2×2×2 k-mesh) to 3.7 min (36 atoms, 24 k-points) on 4 vCPUs, summing to 97 min.", "r²SCAN single point, 2 runs (2×2×2 k-mesh): 12 s (60 atoms) and 18 s (48 atoms) on 16 vCPUs.", "r²SCAN DFPT permittivity and Born charges with their ground state (12 atoms, 4×4×4 k-mesh, further k-points of its own for the field's response): 42 s on 16 vCPUs (AMD EPYC).", "phono3py and FourPhonon, phonon Boltzmann transport with three-phonon scattering and randomly sampled four-phonon processes, after a fit of force constants to given forces (12 atoms, 810 three-phonon q-points): 8.0 min on 16 vCPUs (AMD EPYC).", "Together these used 8.9 vCPU-hours."]}}